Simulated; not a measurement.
{"formula": "Li4CeY3Se8", "space_group": "R-3m", "property": "Bader charges", "method": {"name": "r²SCAN, with Bader's analysis of the density", "program": "our DFT code", "known_error": "In our tests on over 100 crystals, our DFT code's and VASP's mean charges of an element differed by 0.01 e in the median, and by about 0.3 e at most, in perchlorates, where our DFT code's match a calculation with all the electrons."}, "notes": ["A Bader charge is not an oxidation state: in a salt it's usually smaller, and in an alloy it also counts how the atoms share the space.", "Our own script averages the atoms' charges, and gives any maximum of the density on a bond between two like atoms of a non-metal or metalloid to those atoms.", "The remaining notes are on the crystal's structure and ground state.", "r²SCAN leaves the 4f electron of trivalent Ce at the Fermi level, which can make an insulator a metal. A partly filled 4f shell has several states in r²SCAN, and a calculation can end in one that is up to 0.1 eV per atom above the lowest.", "Beside the open 4f shell of trivalent Ce, Eu or Yb, the gap in r²SCAN usually opens at the 4f levels, and was 4 to 8 times too narrow in our tests on five oxides.", "r²SCAN can choose the wrong magnetic order, or give one to a crystal that really has none."], "caution": "The crystal's structure or ground state is in some doubt; see the notes after the results.", "values": {"mean_charges_e": {"Li": 0.91, "Ce": 1.78, "Y": 1.97, "Se": -1.42}, "mean_basin_volumes_Å3": {"Li": 4.2, "Ce": 20.4, "Y": 15.1, "Se": 37.2}}, "structure": {"cell": {"a": 8.22, "c": 19.497}, "sites": [["Li", "3a", 0, 0, 0], ["Li", "9e", 0.5, 0, 0], ["Ce", "3b", 0, 0, 0.5], ["Y", "9d", 0.5, 0, 0.5], ["Se", "6c", 0, 0, 0.2502], ["Se", "18h", 0.1624, 0.8376, 0.082]], "relaxed_in": "r²SCAN", "starting_structure": "a calculated one from the Alexandria database"}, "ground_state": {"method": "r²SCAN", "program": "our DFT code", "energy_above_hull_meV_per_atom": 4, "magnetic_order": "antiferromagnetic", "kind_of_order_is_decided_in_this_method": false}, "notes_on_the_results": {"notes": ["The remaining notes are on the crystal's structure and ground state.", "The magnetic order is undecided, since the states that were compared may fill their orbitals differently."]}, "run_times": {"this_property": ["Our DFT code, r²SCAN single point with Bader charges (32 atoms, 64 k-points, spin-polarised): 4.1 min on 16 vCPUs (Intel Xeon)."]}}